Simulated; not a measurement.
{"film": "Ti5Si3", "face": "Ti₅Si₃(0001)", "precursor": "Ti(CH3CH(CH3)O)4", "co_reactants": ["SiH4"], "about": "A calculated cycle of thermal atomic layer deposition (ALD), in growth on one face of the film itself, so it says nothing of nucleation on another material. Its values are calculated, and use a measurement only where they say so. The precursor and the process may never have been tried, and volatility wasn't calculated. * marks an adsorbed species, (g) a gas and (s) a solid. Formulas show which atoms are joined, and no multiple bonds.", "caveat": "In rev-vdW-DF2's tests of this slab with Cl, CO and an adatom, a finer k-mesh than the energies' moved an energy of adsorption by up to 0.005 eV (0.2%), and more held layers by 0.08 eV (3.8%), where the percentages are of those energies' mean size. The moments lie in the slab's held underside, and the calculated crystal has none. They vary by a few μB a cell with the method and the k-mesh, at little cost in energy. r²SCAN+rVV10 would make the clean slab a stronger magnet, and 10 meV an atom lower than without spin, but that state isn't used.", "series": ["Thermal ALD on Ti₅Si₃(0001) with SiH4, in which the metal's precursor changes", "Thermal ALD on Ti₅Si₃(0001) from Ti(CH3CH(CH3)O)4, in which the co-reactant changes", "Thermal ALD from Ti(CH3CH(CH3)O)4 and SiH4, in which the film or its face changes"], "conditions": "Ti(CH3CH(CH3)O)4 at 10 Pa for 2 s, then SiH4 at 100 Pa for 10 s, each followed by 5 s in vacuum.", "method": {"slab": "The slab was cut from the crystal at rev-vdW-DF2's lattice (a = 7.444, c = 5.105 Å), and is 7.7 Å thick, with its lowest 53% of atoms held and Si and Ti outermost. In rev-vdW-DF2 it had the lowest surface energy of 13 endings of 3 low-index faces that aren't polar, each in its smallest cell, at chemical potentials midway between those of the film's equilibria with its two neighbouring solids. It's a magnet in rev-vdW-DF2, with up to 0.3 μB on an atom, and the learned potentials that proposed its structures take no spin.", "dft": "Plane-wave PAW DFT in our DFT code. Each adsorbed fragment and each step was calculated alone on a slab about 11 to 14 Å wide. Learned potentials proposed poses and paths, and rev-vdW-DF2 gave the structures and the adsorbates' harmonic vibrations. r²SCAN+rVV10, optB88-vdW and RPBE are single points on those. optB88-vdW is close kin to rev-vdW-DF2, so their agreement shows little. RPBE has no dispersion, and can leave a molecule unbound on those structures, which acts as a false barrier to its landing, so its kinetics means little for bulky precursors. r²SCAN+rVV10 would make this slab a magnet, so for states with a moment it ran without spin, and rev-vdW-DF2's change with spin was added. ", "network": "The steps were listed by rule: the loss of each ligand, the scissions of small fragments, chosen transfers of H and of ligands, and the ways to volatile products. A step outside that list may be faster. A metal complex or silane that any of our cycles doses is taken only in the pose in which it lands, even where a step makes it on the face. Some have a form that is lower by 0.2 to about 2 eV, so such a step can be far too slow. A larger ligand breaks down only by the one or two routes that a rough search with the learned potential PET-MAD found easiest, and takes H in one order. That choice matters: for one Ru precursor, adding other cycles' carbon fragments cut the growth 7 to 600 times, and the precursor's own deposition thousands of times.", "rates": "Harmonic transition-state theory, on the adsorbates' own modes less a saddle's lowest, with those under 50 cm⁻¹ raised to that, and ideal gases with their full entropy. There's no tunnelling, and equivalent paths count once. Diffusion and a molecule's landing in its adsorbed state are assumed to have no barrier. An atom joins or leaves a solid, with no barrier, as a bare adatom. On a flat face a lone one usually lies well above the solid, so the last ligand may leave more easily at a real step or island. A metal atom can also do so with one of the face's O, as at a kink, and in a further run with one halogen. Either can give etching, which may or may not be real. Where DFT's layers of a compound film's own elements, or of Al or Zn, gather into islands, atoms also pass straight between those and the solids, which can speed etching as well as growth, though a step's values are a lone adatom's. Other atoms first have to leave theirs.", "simulation": "Our own mean-field rate equations, with 15 sites a nm² and nothing fitted to measurements, ran from the clean face for up to 100 cycles. Residues can go on building up for thousands, so even a growth that isn't marked as still changing may later fall, or stop. By-products never return, one with a metal, Si or B but no C or H leaves no faster than its vapour pressure in that functional allows (where it isn't also a reactant, and the calculated solids and 100 Pa of O2 can make it up; RPBE's is often many powers of ten above the others', and can give false etching), and the face keeps its structure. In a cycle, residues stay on top and block the face, and a solid that their chemical potentials favour is only noted. The precursor was also run by itself, on the steps that all its cycles on this face share, and once more with its metal's carbides, nitrides, oxides and phosphides free to grow and one atomic layer of the film within reach. Any carbon of its own can also become graphite, with no barrier, in a third such run, and in no other. In those three its own O, and its N except on a nitride, are crowded as its other fragments are. No other solid has a surface of its own, so the model can miss the growth of an oxide that ends a real window. The cycles ended sooner only where they repeated exactly, or were very slow to integrate. Any others are marked as still changing if their deposit varied by over 5% plus 0.005 atoms a nm² in the last 30, unless they swing. A swing's mean can depend on the time steps. The metal and each calculated compound of the film's two elements can grow, with no barrier to nucleation or to mixing, though a bare metal atom reaches a compound only through its pure solid, and one atomic layer of the earlier film can react in each cycle, or in the whole of a reactant's run by itself. Many windows rest on that depth. Si or B that nothing takes up stays adsorbed, so its dose limits itself by assumption. Bare foreign adatoms that are under 1e-20 a site name no solid, unless the face also holds islands of them, or bare carbon chains.", "crowding": "A fragment's binding weakens as in DFT's layers of it, or of one with the same two or more atoms other than H, and steeply beyond the densest, which a small cell can make too sharp for a large ligand. Any other, and NH3, is raised by the layer's spreading pressure times its van der Waals footprint, and if it's volatile by at most its binding. Any attraction in DFT's layers is left out, unless single atoms gather into islands. A gas with a calculated vapour pressure counts as volatile above 1e-4 Pa, a sharp switch that can itself start or stop the growth. Only this cycle's own layers lend their curves, so another cycle on this face may crowd the same fragment differently. A molecule that may lie on top of the layer takes almost no room, so one that evaporates slowly can pile up past a layer. A metal complex's saddle is raised as its reactants are, and any other by the mean of its two sides. There are no hydrogen bonds between unlike species, so NH3 and H2O are hindered too much. In 5678 of our rev-vdW-DF2 calculations of a fragment or a saddle in a layer of another, made after this rule was chosen, the mean rise was 0.52 eV, and 0.80 eV by this rule, whose mean error was 0.50 eV (77% of the rises' mean size). 40% of those layers were of O, CO, Cl or F, and 75% on pure metals. A full layer can jam, since a step's products need their whole size in it, which can give a false lack of growth. Growth can be very sensitive to those sizes: making one residue 7% smaller cut one cycle's a hundredfold, and giving fragments that differ only in H their own sizes, in place of one, moved some onsets by over 200 K, in several functionals alike. The model also assumes that H crowds only H, that bare metal atoms crowd only each other, that a co-reactant's own O, N, halogen, Si, B, Al or Zn species crowd only each other (but for O beside a halide or oxide precursor), and that all the rest crowd each other. In DFT's layers those groups do crowd each other. The assumption stands in for a real layer's defects and for reactions on top of it, so the groups' amounts can add up to more than a real face holds. One further run has a single group. Where a layer was calculated in two cells, and its lone fragment binds more strongly in the wider one than in the narrower, that gain is left out, as is any smaller repulsion."}, "checks_against_measurements": ["This model missed our pass mark against published processes (70% of each outcome right, and temperatures within 50 K, better than guessing their median and 75% in order). So did an earlier version, whose cases guided its changes. It ran at its own doses, on flat faces, and is fitted to no case, but wasn't built blind to any. Growth counted, self-limited or not, at any temperature that the paper tried, unless one foreign solid stayed favoured. The figures are rev-vdW-DF2's. Its new cases are too few for a pass. Of 6 processes that grew the metal, it grew it in 3, but all of those are just old cases with one more dose. In 6 that grew an oxide or a nitride, it grew no metal, but nothing else either. For 7 precursors, its temperatures of decomposition were a mean 219 K from the published ones (42% of the absolute temperature; +162 K with its sign), or 120 K (23%; +40 K) if their carbon can become graphite, against 85 K for guessing their median. Many of the published ones are only upper bounds, and one is disputed. On the old cases, which are no test of the changes, it grew the metal in 19 of the 24 that did (RPBE in 4, and rev-vdW-DF2 in 2 if every adsorbate crowds every other), and wrongly in 3 of the 11 that didn't. It was off by 78 K (16%; +58 K) in 18 lowest reported temperatures of growth, against 47 K for guessing, and by 267 K (50%; +255 K) in 8 of decomposition, or 126 K (24%; +37 K) with graphite, against 86 K. Temperatures outside 50 to 650 °C count as those ends, and without graphite 9 of the 15 precursors didn't decompose below 650 °C. Most of the processes that grew the metal burn the ligands of Ru, Rh or Ir, and none confirms the model's growth from a chloride, or of a silicide or an aluminide.", "The model also missed our pass mark on published processes for Co, Cu, Ni, Pt, W and four nitrides, with no silicide or aluminide among them. They were listed beforehand, but the model was then changed after runs on closely related cycles, and a few weren't calculated. In rev-vdW-DF2 it grew the metal in 13 of 15 that did (7 if every adsorbate crowds every other, and 4 in RPBE), though two of those were only a Cu precursor's own decomposition. The count stayed at 13 until more of nitrogen's steps were added, which made it 14, but that came after these results had been seen, so the gain is no test. It grew the metal in just 2 of 12 more that had been set aside as poorer tests. It grew a conducting nitride in 2 of 10 that did, and only from 450 °C. Of 28 that gave an oxide, another nitride or nothing, it wrongly grew the conductor in 11 (4 with that crowding), and nothing in 14. With O₂ or O₃ as the only co-reactant, all 12 processes of Co, Cu, Ni and W really gave oxides, but it gave the metal in 7. It was off by a mean 122 K (23% of the absolute temperature; +89 K with its sign) in 11 lowest reported temperatures of growth, most of all on the nitrides, against 79 K for guessing their median. In 11 temperatures of decomposition, many only bounds and none on Cu or Ni, it was off by 264 K (51%; +264 K), or 135 K (26%; +84 K) with graphite, against 66 K. Those figures count as 650 °C the 2 that didn't grow below that, and the 7 that didn't decompose (1 with graphite).", "Against the tabulated enthalpies of 26 whole reactions of 12 precursors (halides, carbonyls and RuO₄), for each molecule of precursor, the mean absolute error was 1.57 eV (47% of the mean size) in rev-vdW-DF2, 1.59 (47%) in r²SCAN+rVV10, 1.94 (57%) in optB88-vdW and 1.76 (52%) in RPBE. Every one was too far uphill in every method, so the methods' spread doesn't show this error. VASP repeated three of them in all but RPBE, and was a further 0.05 to 0.36 eV uphill (2% to 13% of the error). In rev-vdW-DF2, 93 differences between them of over 0.3 eV (5.1 on average) were 15% off, and 95% had the right sign. So rev-vdW-DF2 missed our pass mark (0.5 eV and 15%). For 3 that burn two precursors' ligands, the mean absolute error was 5.53 eV (8.9% of the mean size) in rev-vdW-DF2, 4.46 (7.1%) in r²SCAN+rVV10, 5.67 (9.1%) in optB88-vdW and 4.88 (7.8%) in RPBE. So rev-vdW-DF2 missed our pass mark (the same).", "Against 15 barriers of small molecules on Ru, Rh, Ir and NiAl, derived from measurements (three are those of functionals that match molecular beams, one of them RPBE), the mean absolute error was 0.41 eV (46% of the mean size) in rev-vdW-DF2, 0.50 (55%) in r²SCAN+rVV10, 0.35 (39%) in optB88-vdW and 0.16 (18%) in RPBE. On average rev-vdW-DF2 put the 7 from the gas 0.56 eV (77%) too low, the 5 splittings on the surface 0.29 eV (31%) too low and the 3 recombinations 0.28 eV (22%) too high. In rev-vdW-DF2, 29 differences between them of over 0.2 eV (0.87 on average) were 58% off, and 86% had the right sign. So rev-vdW-DF2 missed our pass mark (0.2 eV and 25%, with differences under 50% off and 85% right in sign). RPBE met it. Trends between faces are barely tested. No measured case had a halogen, a precursor or a large ligand, or was on Mo or a silicide.", "Against 9 binding energies of H, O and small molecules on Ru, Rh and Ir, derived from measurements, the mean absolute error was 0.33 eV (29% of the mean size) in rev-vdW-DF2, 0.49 (43%) in r²SCAN+rVV10, 0.33 (29%) in optB88-vdW and 0.29 (25%) in RPBE. In rev-vdW-DF2, all of them were too strong. RPBE's error is mostly that of NH₃ and two alkanes, which it binds too weakly or not at all. In rev-vdW-DF2, 7 differences between them of over 0.2 eV (0.61 on average) were 25% off, and 100% had the right sign. So rev-vdW-DF2 missed our pass mark (0.2 eV and 25%, with differences under 50% off and 85% right in sign). Trends between faces are barely tested. No measured case had a halogen, a precursor or a large ligand, or was on Mo or a compound."], "this_network": {"fragments": 64, "steps": {"with a saddle": 93, "with no saddle on their lowest proposed path": 5}, "layers": 15}, "how_steps_are_given": "Each functional's list is the reaction energy and the barrier (electronic, in eV), and log10 of the rate constant per second at 200, 300 and 400 °C. All are for the bare face, and count from reactants that lie apart, so crowding changes them. A rate is the constant times each reactant's coverage, and a landing's is for one site at its dose's pressure. The bonds and the prefactor are rev-vdW-DF2's, and the prefactor goes with the electronic barrier at 300 °C. The lists of fastest steps rank only scissions, chosen transfers and desorption, and not additions or most other reverse steps, which may be faster.", "cycle": {"simulation": "rev-vdW-DF2's at 400 °C", "outcome": "no growth of Ti5Si3, with solid SiO2 favoured", "route": "A closed route for one unit of film, which doesn't run at any useful rate. It's pieced together from the commonest steps in any of that simulation's cycles, with a preference for taking up a co-reactant and for ordinary by-products.", "net": {"reaction": "5 Ti(CH3CH(CH3)O)4(g) + 3 SiH4(g) → Ti5Si3(s) + 20 CH3C(CH3)O(g) + 16 H2(g)", "electronic energy, and free energy at 200, 300 and 400 °C with each gas at 1 bar, in eV": {"rev-vdW-DF2": [29.32, 5.48, 1.28, -2.93], "r²SCAN+rVV10": [32.06, 8.22, 4.02, -0.19], "optB88-vdW": [30.94, 7.1, 2.9, -1.31], "RPBE": [23.74, -0.1, -4.3, -8.51]}, "agreement": "The functionals disagree on the sign at 300 °C, where they differ by up to 8.32 eV, or 266% of its mean size.", "by_other_methods": {"about": "Enthalpy at 298 K, partly from measurement. The gases and the solid's free atoms are in each method, in Gaussians, with rev-vdW-DF2's vibrations. The atoms condense by their elements' measured enthalpies of sublimation (CRC Handbook, 2000), and a compound forms from its elements in rev-vdW-DF2. It has no spin–orbit coupling, whose lowering of a heavy atom would put deposition further downhill. No rate or simulation uses it. Against the tabulated enthalpies of 12 reductions of gaseous halides and oxides by H₂, the mean absolute error was 0.46 eV (20% of the mean size) in ωB97M-V, 0.55 (23%) in ωB97M(2) and 0.35 (15%) in CCSD(T). So ωB97M-V missed our pass mark (0.5 eV and 15%). On the 26 reactions by which the slabs' methods were checked, the mean absolute error was 0.72 eV (21% of the mean size) in ωB97M-V, 0.85 (25%) in ωB97M(2) and 0.32 (9.4%) in CCSD(T). On the 3 that burn ligands, the mean absolute error was 1.68 eV (2.7% of the mean size) in ωB97M-V, 1.68 (2.7%) in ωB97M(2) and 0.32 (2.1%) in CCSD(T) (on the 1 that gave a value). No scored case had Rh or Ir.", "enthalpy_at_25_°C_eV": {"ωB97M-V": 23.36, "ωB97M(2)": 25.44}}}, "doses": [{"dose": "Ti(CH3CH(CH3)O)4", "sum": "5 Ti(CH3CH(CH3)O)4(g) + 3 Si* → Ti5Si3(s) + 20 CH3C(CH3)O(g) + 20 H*", "steps": [{"step": "Ti(CH3CH(CH3)O)4(g) → Ti(CH3CH(CH3)O)4*", "times": "5", "rev-vdW-DF2": [-3.74, 0.0, 3.7, 3.6, 3.6], "r²SCAN+rVV10": [-4.08, 0.0, 3.7, 3.6, 3.6], "optB88-vdW": [-3.95, 0.0, 3.7, 3.6, 3.6], "RPBE": [-0.95, 0.0, 3.3, 1.8, 0.7]}, {"step": "Ti(CH3CH(CH3)O)4* → Ti(CH3CH(CH3)O)3(CH3C(CH3)O)* + H*", "times": "5", "rev-vdW-DF2": [-0.53, 0.57, 8.6, 9.4, 9.9], "r²SCAN+rVV10": [-0.54, 0.69, 7.4, 8.3, 9.0], "optB88-vdW": [-0.51, 0.63, 8.0, 8.9, 9.5], "RPBE": [0.04, 1.09, 3.1, 4.8, 6.0], "bonds_at_the_saddle": "C–H 1.55 Å", "log10_prefactor": 14.4}, {"step": "Ti(CH3CH(CH3)O)3(CH3C(CH3)O)* → Ti(CH3CH(CH3)O)3* + CH3C(CH3)O*", "times": "5", "rev-vdW-DF2": [-1.63, 0.25, 11.4, 11.8, 12.1], "r²SCAN+rVV10": [-1.64, 0.32, 10.7, 11.2, 11.6], "optB88-vdW": [-1.49, 0.3, 10.9, 11.4, 11.8], "RPBE": [-1.7, 0.09, 13.0, 13.1, 13.1], "bonds_at_the_saddle": "Ti–O 2.27 Å", "log10_prefactor": 14.1}, {"step": "Ti(CH3CH(CH3)O)3* → Ti(CH3CH(CH3)O)2* + CH3CH(CH3)O*", "times": "5", "rev-vdW-DF2": [-0.69, 0.58, 7.4, 8.4, 9.1], "r²SCAN+rVV10": [-0.7, 0.66, 6.6, 7.7, 8.5], "optB88-vdW": [-0.58, 0.62, 6.9, 8.0, 8.8], "RPBE": [-0.55, 0.53, 7.9, 8.9, 9.5], "bonds_at_the_saddle": "Ti–O 3.73 Å", "log10_prefactor": 13.5}, {"step": "Ti(CH3CH(CH3)O)2* → Ti(CH3CH(CH3)O)(CH3C(CH3)O)* + H*", "times": "5", "rev-vdW-DF2": [-1.14, 0.33, 10.8, 11.1, 11.4], "r²SCAN+rVV10": [-1.26, 0.35, 10.5, 10.9, 11.2], "optB88-vdW": [-1.04, 0.39, 10.1, 10.5, 10.9], "RPBE": [-0.55, 0.63, 7.5, 8.4, 9.1], "bonds_at_the_saddle": "C–H 1.50 Å", "log10_prefactor": 14.0}, {"step": "Ti(CH3CH(CH3)O)(CH3C(CH3)O)* → Ti(CH3CH(CH3)O)* + CH3C(CH3)O*", "times": "5", "rev-vdW-DF2": [0.14, 0.5, 7.3, 8.2, 8.8], "r²SCAN+rVV10": [0.21, 0.54, 6.8, 7.8, 8.5], "optB88-vdW": [0.12, 0.52, 7.0, 8.0, 8.6], "RPBE": [-0.05, 0.52, 7.0, 8.0, 8.7], "bonds_at_the_saddle": "Ti–O 2.85 Å", "log10_prefactor": 12.6}, {"step": "Ti(CH3CH(CH3)O)* → Ti(CH3C(CH3)O)* + H*", "times": "10", "rev-vdW-DF2": [-1.04, 0.34, 10.6, 11.0, 11.3], "r²SCAN+rVV10": [-1.07, 0.41, 9.9, 10.4, 10.7], "optB88-vdW": [-0.94, 0.4, 10.0, 10.5, 10.8], "RPBE": [-0.48, 0.6, 7.8, 8.7, 9.3], "bonds_at_the_saddle": "C–H 1.50 Å", "log10_prefactor": 14.0}, {"step": "Ti(CH3C(CH3)O)* → Ti* + CH3C(CH3)O*", "times": "10", "rev-vdW-DF2": [0.06, 0.53, 6.7, 7.7, 8.4], "r²SCAN+rVV10": [0.1, 0.59, 6.0, 7.1, 7.9], "optB88-vdW": [0.02, 0.56, 6.3, 7.4, 8.1], "RPBE": [-0.08, 0.63, 5.6, 6.8, 7.6], "bonds_at_the_saddle": "Ti–O 3.75 Å", "log10_prefactor": 12.3}, {"step": "Ti* + CH3CH(CH3)O* → Ti(CH3CH(CH3)O)*", "times": "5", "rev-vdW-DF2": [0.49, 1.18, 0.1, 2.2, 3.7], "r²SCAN+rVV10": [0.48, 1.2, -0.2, 2.0, 3.5], "optB88-vdW": [0.47, 1.16, 0.2, 2.4, 3.9], "RPBE": [0.13, 0.94, 2.6, 4.3, 5.5], "bonds_at_the_saddle": "Ti–O 3.36 Å", "log10_prefactor": 12.6}, {"step": "CH3C(CH3)O* → CH3C(CH3)O(g)", "times": "20", "rev-vdW-DF2": [2.72, 2.72, -10.3, -5.3, -1.9], "r²SCAN+rVV10": [2.88, 2.88, -12.0, -6.7, -3.1], "optB88-vdW": [2.76, 2.76, -10.6, -5.6, -2.1], "RPBE": [1.5, 1.5, 2.8, 5.4, 7.3], "log10_prefactor": 18.6}, {"step": "Ti* → Ti(s)", "times": "5", "reaction_energy_eV": {"rev-vdW-DF2": 0.0, "r²SCAN+rVV10": -0.03, "optB88-vdW": -0.03, "RPBE": 0.03}}, {"step": "Ti(s) + Si* → TiSi(s)", "times": "5", "reaction_energy_eV": {"rev-vdW-DF2": -1.29, "r²SCAN+rVV10": -1.45, "optB88-vdW": -1.22, "RPBE": -1.39}}, {"step": "5/2 TiSi(s) → 1/2 Ti5Si3(s) + Si*", "times": "2", "reaction_energy_eV": {"rev-vdW-DF2": 0.51, "r²SCAN+rVV10": 0.6, "optB88-vdW": 0.47, "RPBE": 0.6}}]}, {"dose": "SiH4", "sum": "3 SiH4(g) + 20 H* → 16 H2(g) + 3 Si*", "steps": [{"step": "SiH4(g) → SiH4*", "times": "3", "rev-vdW-DF2": [-2.4, 0.0, 5.2, 5.1, 5.1], "r²SCAN+rVV10": [-2.57, 0.0, 5.2, 5.1, 5.1], "optB88-vdW": [-2.27, 0.0, 5.2, 5.1, 5.1], "RPBE": [-1.66, 0.0, 5.2, 5.1, 5.1]}, {"step": "SiH4* → SiH3* + H*, with no saddle by assumption", "times": "3", "note": "Many starts of SiH4* fell apart as they relaxed on the learned potential PET-MAD, so the simulation lets it split and rejoin with no saddle, beside any path that has one. DFT didn't test that.", "reaction_energy_eV": {"rev-vdW-DF2": -1.04, "r²SCAN+rVV10": -1.08, "optB88-vdW": -1.04, "RPBE": -0.99}}, {"step": "SiH3* → SiH2* + H*", "times": "3", "rev-vdW-DF2": [-0.64, 0.56, 7.4, 8.4, 9.1], "r²SCAN+rVV10": [-0.66, 0.68, 6.1, 7.3, 8.2], "optB88-vdW": [-0.6, 0.59, 7.2, 8.2, 8.9], "RPBE": [-0.5, 0.75, 5.5, 6.8, 7.7], "bonds_at_the_saddle": "Si–H 2.02 Å", "log10_prefactor": 13.4}, {"step": "SiH2* → SiH* + H*", "times": "3", "rev-vdW-DF2": [-0.86, 0.38, 9.8, 10.5, 10.9], "r²SCAN+rVV10": [-0.9, 0.35, 10.1, 10.7, 11.1], "optB88-vdW": [-0.84, 0.41, 9.5, 10.2, 10.7], "RPBE": [-0.8, 0.33, 10.3, 10.9, 11.3], "bonds_at_the_saddle": "Si–H 2.12 Å", "log10_prefactor": 13.8}, {"step": "SiH* → Si* + H*", "times": "3", "rev-vdW-DF2": [-0.9, 0.25, 10.6, 11.0, 11.3], "r²SCAN+rVV10": [-0.99, 0.23, 10.7, 11.1, 11.4], "optB88-vdW": [-0.88, 0.27, 10.3, 10.7, 11.1], "RPBE": [-0.83, 0.26, 10.5, 10.9, 11.2], "bonds_at_the_saddle": "Si–H 2.11 Å", "log10_prefactor": 13.2}, {"step": "2 H* → H2*", "times": "16", "rev-vdW-DF2": [2.3, 2.41, -12.1, -7.6, -4.4], "r²SCAN+rVV10": [2.49, 2.59, -14.1, -9.2, -5.8], "optB88-vdW": [2.28, 2.4, -12.1, -7.5, -4.4], "RPBE": [2.16, 2.29, -10.9, -6.5, -3.5], "bonds_at_the_saddle": "H–H 0.84 Å", "log10_prefactor": 13.6}, {"step": "H2* → H2(g)", "times": "16", "rev-vdW-DF2": [0.38, 0.38, 10.9, 11.4, 11.8], "r²SCAN+rVV10": [0.42, 0.42, 10.5, 11.1, 11.5], "optB88-vdW": [0.36, 0.36, 11.2, 11.7, 12.0], "RPBE": [0.17, 0.17, 13.0, 13.1, 13.1], "log10_prefactor": 14.8}]}]}, "competing_reactions": {"fastest_steps_of_each_reactant_and_ligand": {"Ti(CH3CH(CH3)O)4*": [{"step": "Ti(CH3CH(CH3)O)4* → Ti(CH3CH(CH3)O)3* + CH3CH(CH3)O*", "rev-vdW-DF2": [-1.67, 0.38, 9.2, 9.9, 10.3], "r²SCAN+rVV10": [-1.68, 0.45, 8.5, 9.3, 9.8], "optB88-vdW": [-1.54, 0.37, 9.3, 9.9, 10.4], "RPBE": [-1.23, 0.66, 6.2, 7.4, 8.2], "bonds_at_the_saddle": "Ti–O 2.50 Å", "log10_prefactor": 13.2}, {"step": "Ti(CH3CH(CH3)O)4* → Ti(CH3CH(CH3)O)3(CH3C(CH3)O)* + H*", "values": "as above"}, {"step": "Ti(CH3CH(CH3)O)4* → Ti(CH3CH(CH2)O)(CH3CH(CH3)O)3* + H*", "rev-vdW-DF2": [-1.28, 0.82, 5.7, 6.9, 7.7], "r²SCAN+rVV10": [-1.31, 0.89, 4.8, 6.2, 7.1], "optB88-vdW": [-1.2, 0.88, 4.9, 6.2, 7.2], "RPBE": [-0.53, 1.31, 0.4, 2.5, 4.0], "bonds_at_the_saddle": "C–H 1.41 Å", "log10_prefactor": 14.0}, {"step": "Ti(CH3CH(CH3)O)4* → Ti(CH3CH(CH3)O)4(g)", "rev-vdW-DF2": [3.74, 3.74, -16.3, -9.5, -4.8], "r²SCAN+rVV10": [4.08, 4.08, -20.0, -12.6, -7.4], "optB88-vdW": [3.95, 3.95, -18.6, -11.4, -6.4], "RPBE": [0.95, 0.95, 13.0, 13.1, 13.1], "log10_prefactor": 23.3}], "SiH4*": [{"step": "SiH4* → SiH3* + H*, with no saddle by assumption", "values": "as above"}, {"step": "SiH4* → SiH3* + H*", "rev-vdW-DF2": [-1.04, 0.42, 9.0, 9.7, 10.3], "r²SCAN+rVV10": [-1.08, 0.48, 8.3, 9.2, 9.8], "optB88-vdW": [-1.04, 0.43, 8.9, 9.6, 10.2], "RPBE": [-0.99, 0.48, 8.4, 9.2, 9.8], "bonds_at_the_saddle": "Si–H 2.81 Å", "log10_prefactor": 13.4}, {"step": "SiH4* → SiH4(g)", "rev-vdW-DF2": [2.4, 2.4, -8.9, -4.5, -1.4], "r²SCAN+rVV10": [2.57, 2.57, -10.7, -6.0, -2.7], "optB88-vdW": [2.27, 2.27, -7.5, -3.3, -0.4], "RPBE": [1.66, 1.66, -0.9, 2.1, 4.2], "log10_prefactor": 16.6}], "CH3CH(CH3)O*": [{"step": "CH3CH(CH3)O* → CH3CHCH3* + O*", "rev-vdW-DF2": [-2.36, 0.7, 7.4, 8.6, 9.4], "r²SCAN+rVV10": [-2.42, 0.84, 6.0, 7.4, 8.4], "optB88-vdW": [-2.32, 0.67, 7.8, 8.9, 9.7], "RPBE": [-1.71, 0.61, 8.3, 9.4, 10.1], "bonds_at_the_saddle": "C–O 2.06 Å", "log10_prefactor": 14.7}, {"step": "CH3CH(CH3)O* → CH3CH(CH2)O* + H*", "note": "In DFT further bonds parted beyond its top.", "rev-vdW-DF2": [-0.63, 1.0, 3.1, 4.7, 5.8], "r²SCAN+rVV10": [-0.67, 1.06, 2.5, 4.2, 5.4], "optB88-vdW": [-0.56, 1.05, 2.6, 4.3, 5.5], "RPBE": [-0.36, 1.14, 1.7, 3.5, 4.8], "bonds_at_the_saddle": "C–H 1.68 Å", "log10_prefactor": 13.5}, {"step": "CH3CH(CH3)O* → CH3C(CH3)O* + H*", "rev-vdW-DF2": [-0.48, 1.05, 2.9, 4.5, 5.7], "r²SCAN+rVV10": [-0.49, 1.13, 1.9, 3.8, 5.1], "optB88-vdW": [-0.45, 1.12, 2.1, 3.9, 5.2], "RPBE": [-0.42, 1.12, 2.1, 3.9, 5.2], "bonds_at_the_saddle": "C–H 1.74 Å", "log10_prefactor": 13.7}]}, "the_precursor_alone": {"about": "One dose and purge of the precursor on the clean face at 400 °C, in rev-vdW-DF2's simulation.", "gases_given_off_less_taken_up_per_nm2": {"CH3CHCH2(g)": 4.2, "H2(g)": 4.0, "CH3C(CH3)O(g)": 3.3, "Ti(CH3CH(CH3)O)4(g)": -2.0, "CH3CH2CH3(g)": 0.059}, "left_on_each_nm2": {"O*": 4.7, "H*": 2.1, "Ti*": 1.9, "CHCC*": 0.47}, "one_of_its_routes": "Ti(CH3CH(CH3)O)4(g) → Ti* + 2 CH3C(CH3)O(g) + 2 CH3CHCH2(g) + 2 H2(g) + 2 O*", "steps": [{"step": "Ti(CH3CH(CH3)O)4(g) → Ti(CH3CH(CH3)O)4*", "values": "as above"}, {"step": "Ti(CH3CH(CH3)O)4* → Ti(CH3CH(CH3)O)3* + CH3CH(CH3)O*", "values": "as above"}, {"step": "Ti(CH3CH(CH3)O)3* → Ti(CH3CH(CH3)O)2* + CH3CH(CH3)O*", "values": "as above"}, {"step": "Ti(CH3CH(CH3)O)2* → Ti(CH3CH(CH3)O)(CH3C(CH3)O)* + H*", "values": "as above"}, {"step": "Ti(CH3CH(CH3)O)(CH3C(CH3)O)* → Ti(CH3CH(CH3)O)* + CH3C(CH3)O*", "values": "as above"}, {"step": "Ti(CH3CH(CH3)O)* → Ti(CH3C(CH3)O)* + H*", "values": "as above"}, {"step": "Ti(CH3C(CH3)O)* → Ti* + CH3C(CH3)O*", "values": "as above"}, {"step": "CH3CH(CH3)O* → CH3CHCH3* + O*", "times": "2", "values": "as above"}, {"step": "CH3C(CH3)O* → CH3C(CH3)O(g)", "times": "2", "values": "as above"}, {"step": "CH3CHCH3* → CH3CHCH2* + H*", "times": "2", "rev-vdW-DF2": [-0.8, 0.82, 5.5, 6.8, 7.7], "r²SCAN+rVV10": [-0.83, 0.87, 5.0, 6.4, 7.3], "optB88-vdW": [-0.83, 0.86, 5.1, 6.4, 7.4], "RPBE": [-0.82, 0.89, 4.7, 6.1, 7.1], "bonds_at_the_saddle": "C–H 1.73 Å", "log10_prefactor": 14.0}, {"step": "CH3CHCH2* → CH3CHCH2(g)", "times": "2", "rev-vdW-DF2": [1.87, 1.87, -2.1, 1.3, 3.7], "r²SCAN+rVV10": [2.01, 2.01, -3.6, 0.1, 2.6], "optB88-vdW": [1.81, 1.81, -1.5, 1.8, 4.1], "RPBE": [0.86, 0.86, 8.6, 10.1, 11.2], "log10_prefactor": 17.7}, {"step": "2 H* → H2*", "times": "2", "values": "as above"}, {"step": "H2* → H2(g)", "times": "2", "values": "as above"}]}, "by_thermodynamics": {"about": "Each reactant's most favourable overall reaction by itself or with the film, whatever its rate, among the calculated solids and this network's gases, by rev-vdW-DF2's free energy at 300 °C.", "Ti(CH3CH(CH3)O)4": {"reaction": "116/5 Ti5Si3(s) + Ti(CH3CH(CH3)O)4(g) → 87/5 Ti5Si4(s) + 14 TiH2(s) + 12 TiC(s) + 4 TiO(s)", "electronic energy, and free energy at 200, 300 and 400 °C with each gas at 1 bar, in eV": {"rev-vdW-DF2": [-30.49, -29.0, -28.2, -27.38], "r²SCAN+rVV10": [-31.52, -30.03, -29.23, -28.42], "optB88-vdW": [-32.21, -30.71, -29.92, -29.1], "RPBE": [-17.06, -15.57, -14.77, -13.95]}, "agreement": "The functionals agree on the sign at 300 °C, where they differ by up to 15.15 eV, or 59% of its mean size."}, "SiH4": {"reaction": "13/5 Ti5Si3(s) + SiH4(g) → 11/5 Ti5Si4(s) + 2 TiH2(s)", "electronic energy, and free energy at 200, 300 and 400 °C with each gas at 1 bar, in eV": {"rev-vdW-DF2": [-3.05, -1.99, -1.78, -1.58], "r²SCAN+rVV10": [-3.14, -2.07, -1.87, -1.66], "optB88-vdW": [-3.02, -1.95, -1.75, -1.54], "RPBE": [-1.92, -0.85, -0.65, -0.44]}, "agreement": "The functionals agree on the sign at 300 °C, where they differ by up to 1.22 eV, or 81% of its mean size."}}, "decomposition_in_the_gas": {"method": "Single points in Gaussian bases in our DFT code, on PBE0-D3(BJ) structures, for the single steps that a search with the learned potential OrbMol-v2 found likeliest. Saddles have transition-state theory's rates, and bonds that break without one a ceiling, from rejoining at every collision. The rates are for 10 Pa of the vapour in 100 Pa of N2, and are forward ones alone, so less is lost where the products rejoin. Surfaces, chains and routes of several steps aren't counted, and can be far faster. Against 5 measured rates of silanes' and aluminium alkyls' eliminations at high pressure, the rates were off by a mean factor of 18.1 in ωB97M-V, 19.8 in PBE0-D3(BJ) and 86.0 in r²SCAN-D4. As free-energy barriers, in ωB97M-V, 8 differences between them of over 0.2 eV (0.68 on average) were 29% off, and 100% had the right sign. So ωB97M-V missed our pass mark (tenfold, with differences under 50% off and 85% right in sign). No transition metal's rate was checked, nor the slowing at low pressure. These rates aren't in the simulation.", "Ti(CH3CH(CH3)O)4": {"fastest_at_400_°C": "Ti(CH3CH(CH3)O)4 → TiH(CH3CH(CH3)O)3 + CH3C(CH3)O", "log10 of the calculated channels' forward rate per second at 200, 300 and 400 °C": {"ωB97M-V": [-7.2, -3.5, -0.9], "PBE0-D3(BJ)": [-8.4, -4.5, -1.8], "r²SCAN-D4": [-7.6, -3.8, -1.2], "ωB97M(2)": [-7.8, -4.0, -1.3]}}, "SiH4": {"fastest_at_400_°C": "SiH4 → SiH2 + H2", "doubts": ["This molecule is one of the check's. At 837 °C and high pressure, ωB97M-V's rate for single molecules is 7.4 times too slow."], "log10 of the calculated channels' forward rate per second at 200, 300 and 400 °C": {"ωB97M-V": [-13.9, -9.4, -6.3], "PBE0-D3(BJ)": [-14.8, -10.2, -6.9], "r²SCAN-D4": [-15.2, -10.5, -7.2], "ωB97M(2)": [-14.9, -10.2, -7.0], "CCSD(T)": [-14.4, -9.8, -6.7]}}}}, "simulated_growth": {"about": "Simulated every 25 °C. Growth is the metal's atoms a nm² in the last cycle, and counts from 0.15. It's unlimited, as in chemical vapour deposition, if it's over 30 or if a dose of the precursor by itself still deposits over a quarter as much after 200 to 1,900 s of it, on the shared steps, which lack any traps or routes that this cycle's add. That deposit may then still be changing, by tenfold or more. What one reactant deposits otherwise is named at about that share, and etching is a net loss of the metal. Such rates assume an endless supply of gas. Self-limited growth needn't be saturated, since the cycle may clear the residues that stop a reactant by itself. A window is where growth is self-limited, the metal's share of the deposit is within 9 at.% of the film's, the precursor doesn't go on depositing with its residues, and no foreign solid is named. One is named only if it's favoured at the end of every dose (in unlimited growth, of the precursor's), among the elements and the incomplete set of compounds, nearly all binary, that were calculated. The face also has to hold over one atom a nm² of each of its foreign elements, even if only in whole ligands, so a solid may be favoured within a window too. Of several, the one that gains most for each of its atoms is named, though another may be more stable. All four functionals put every checked deposition from a halide, a carbonyl or RuO4 too far uphill, by about half of its enthalpy's mean size, so a lack of growth, or etching, may be false even where they agree.", "doubt": "The precursor's carbon has no sink in the model's main runs, so any that stays shuts the face, and limits the growth by assumption. A lack of deposition by the precursor alone, or a window's upper end, is therefore no sign that it's stable. In the other limit, if its carbon can also become graphite with no barrier, which may be too easy, the precursor alone still stops up to 650 °C in rev-vdW-DF2. Other residues, or fragments that don't reach bare C, can still shut the face, so that is no sign of stability either.", "rev-vdW-DF2": {"outcomes": {"50 to 150 °C": "no growth of Ti5Si3, with solid TiO favoured", "175 to 200 °C": "no growth of Ti5Si3", "225 to 400 °C": "no growth of Ti5Si3, with solid SiO2 favoured", "425 to 650 °C": "no growth of Ti5Si3, with solid SiC favoured"}, "°C": [100, 150, 200, 250, 300, 350, 400], "Ti in a cycle": [0, 0, 0, 0, 0, 0, 0], "Si in a cycle": [0, 0.0063, 0, 0, 0, 0, 0], "Ti from the precursor alone, with no sink for its carbon": [0, 0, 0, 0, 0, 0, 0], "Ti from the precursor alone, if its residues can form solids, and its carbon graphite, with no barrier": [0, 0, 0.013, 0, 0.016, 0.025, 0.014], "still_changing_in_the_last_cycle": "175 °C", "C left in broken ligands by its first dose": [6.3, 4.7, 4.3, 1.5, 1.4, 1.4, 1.4], "at_400_°C_where_the_cycles_give_no_growth": {"left_on_each_nm2": {"Si*": 17, "O*": 5.4, "H*": 2.1, "CHCC*": 0.47}, "most_limiting_step": "The face is still slowly filling with O, of which the doses remove less than they bring."}}, "r²SCAN+rVV10": {"outcomes": {"50 to 200 °C": "no growth of Ti5Si3, with solid Ti2O3 favoured", "225 to 450 °C": "no growth of Ti5Si3, with solid SiO2 favoured", "475 to 650 °C": "no growth of Ti5Si3, with solid SiC favoured"}, "°C": [100, 150, 200, 250, 300, 350, 400], "Ti in a cycle": [0, 0, 0.0064, 0, 0, 0, 0], "Si in a cycle": [0, 0, 0.011, 0, 0, 0, 0], "Ti from the precursor alone, with no sink for its carbon": [0, 0, 0, 0, 0, 0, 0], "Ti from the precursor alone, if its residues can form solids, and its carbon graphite, with no barrier": [0, 0, 0, 0.027, 0.0097, 0.022, 0.029], "still_changing_in_the_last_cycle": "225 °C", "C left in broken ligands by its first dose": [5.6, 4.7, 4.7, 1.5, 1.4, 1.4], "at_400_°C_where_the_cycles_give_no_growth": {"left_on_each_nm2": {"Si*": 17, "O*": 5.8, "H*": 2.1, "CHCC*": 0.46}, "most_limiting_step": "The face is still slowly filling with O, of which the doses remove less than they bring."}}, "optB88-vdW": {"outcomes": {"50 to 150 °C": "no growth of Ti5Si3, with solid TiO favoured", "175 °C": "no growth of Ti5Si3, with solid Ti2O3 favoured", "200 to 325 °C": "no growth of Ti5Si3, with solid SiO2 favoured", "350 to 650 °C": "no growth of Ti5Si3, with solid SiC favoured"}, "°C": [100, 150, 200, 250, 300, 350, 400], "Ti in a cycle": [0, 0, 0, 0, 0, 0, 0], "Si in a cycle": [0, 0.0071, 0.055, 0, 0, 0, 0], "Ti from the precursor alone, with no sink for its carbon": [0, 0, 0, 0, 0, 0, 0], "Ti from the precursor alone, if its residues can form solids, and its carbon graphite, with no barrier": [0, 0, 0.025, 0, 0.023, 0.015, 0.023], "still_changing_in_the_last_cycle": "150 and 200 °C", "C left in broken ligands by its first dose": [5.5, 4.5, 3.8, 1.3, 1.4, 1.4, 1.3], "at_400_°C_where_the_cycles_give_no_growth": {"left_on_each_nm2": {"Si*": 17, "O*": 5.8, "H*": 2.1, "CHCC*": 0.44}, "most_limiting_step": "The face is still slowly filling with O, of which the doses remove less than they bring."}}, "RPBE": {"outcomes": {"50 to 650 °C": "no growth of Ti5Si3"}, "°C": [100, 150, 200, 250, 300, 350, 400], "Ti in a cycle": [0, 0, 0, 0, 0, 0, 0], "Si in a cycle": [0, 0, 0.08, 0, 0, 0, 0], "Ti from the precursor alone, with no sink for its carbon": [0, 0, 0, 0, 0, 0, 0], "Ti from the precursor alone, if its residues can form solids, and its carbon graphite, with no barrier": [0, 0, 0, 0, 0, 0, 0], "still_changing_in_the_last_cycle": "200 and 250 °C", "C left in broken ligands by its first dose": [0.27, 0, 0, 0, 0, 0, 0], "at_400_°C_where_the_cycles_give_no_growth": {"left_on_each_nm2": {"Si*": 17, "H*": 2.1, "O*": 0.31}}}, "rev-vdW-DF2, if every adsorbate crowds every other": {"50 °C": "no growth of Ti5Si3, with solid TiH2 favoured", "75 to 275 °C": "no growth of Ti5Si3, with solid TiO favoured", "300 °C": "no growth of Ti5Si3", "325 to 650 °C": "no growth of Ti5Si3, with solid SiO2 favoured"}}, "one_simulated_cycle": {"about": "Cycle 100 of rev-vdW-DF2's simulation at 400 °C, on each nm². Only the largest amounts are given.", "doses": [{"dose": "Ti(CH3CH(CH3)O)4", "gases_given_off_less_taken_up": {}, "left_after_its_purge": {"Si*": 17, "O*": 5.4, "H*": 2.1, "CHCC*": 0.47}, "change_in_solids": {}}, {"dose": "SiH4", "gases_given_off_less_taken_up": {}, "left_after_its_purge": {"Si*": 17, "O*": 5.4, "H*": 2.1, "CHCC*": 0.47}, "change_in_solids": {}}]}, "simulated_window_up_to_400_°C": {"rev-vdW-DF2": "none", "r²SCAN+rVV10": "none", "optB88-vdW": "none", "RPBE": "none", "agreement": "No functional has one.", "rev-vdW-DF2, if every adsorbate crowds every other": "none"}}